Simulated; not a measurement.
{"formula": "Zr3C2P", "space_group": "P6_3/mmc", "property": "orbital make-up of the electronic states", "method": {"name": "r²SCAN, with Löwdin's projections of the states", "program": "our DFT code", "known_error": "In our tests on 61 crystals, our DFT code and VASP agreed within 0.05 eV on a centre and 1 point on a share nine times in ten, but another choice of orbitals often changes a share by 10 to 60% of itself, and typically moves a centre by 0.1 eV, or by 0.3 for an early metal's d and 0.7 for a metal's p."}, "notes": ["Our DFT code projects the states on free atoms' orbitals, made orthogonal by Löwdin's method, and our own script averages over energy, so counts and shares are approximate.", "A shell's centre is the mean energy of the middle 80% of its filled states, over all its element's atoms, and its marks are the means around their 10% and 90% points. Its count includes its share of the bonds, so a formally empty shell has one too.", "Energies are from the Fermi level, and states are counted down to −17 eV. A shell may have gaps between its marks, so its centre is a mean and needn't be a level. Weight in a distant band can pull a mark far out, and the centre too.", "Densities of states are of both spins, and are converged to about 5%, except beside narrow peaks and in dips. Those at the Fermi level are averaged over about 0.1 eV, so beside a steep edge they take in its tail.", "The rest of the states lies in shells that aren't named, such as most elements' outer s, or in no orbital, as between the atoms. Most metals' empty p shells aren't projected on, so their neighbours' counts and shares take in part of that weight."], "structure": {"cell": {"a": 3.425, "c": 17.578}, "sites": [["Zr", "2a", 0, 0, 0], ["Zr", "4f", "1/3", "2/3", 0.1479], ["C", "4f", "1/3", "2/3", 0.5786], ["P", "2b", 0, 0, 0.25]], "relaxed_in": "r²SCAN", "starting_structure": "a calculated one from the Open Quantum Materials Database"}, "values": {"filled_shells": {"Zr 4d": {"electrons_per_atom": 2.8, "centre_eV": null, "lower_mark_eV": null, "upper_mark_eV": -1.1}, "C 2p": {"electrons_per_atom": 3.3, "centre_eV": -2.92, "lower_mark_eV": -4.4, "upper_mark_eV": -1.8}, "P 3p": {"electrons_per_atom": 3.8, "centre_eV": -3.05, "lower_mark_eV": -4.9, "upper_mark_eV": -1.0}}, "states_at_the_fermi_level_per_eV_per_atom": 0.25, "mean_states_per_eV_per_atom_in_ranges_from_the_fermi_level": {"−1.5 to 0 eV": 0.24, "−0.3 to 0 eV": 0.25, "0 to 0.3 eV": 0.28, "0 to 1.5 eV": 0.3}, "shares_at_the_fermi_level_percent": {"Zr 4d": 73, "C 2p": 12, "P 3p": 11, "the rest": 4}, "states_at_the_fermi_level_per_eV_per_atom_of_its_element": {"Zr 4d": 0.36, "C 2p": 0.09, "P 3p": 0.17}}, "ground_state": {"method": "r²SCAN", "program": "our DFT code", "energy_above_hull_meV_per_atom": 10, "magnetic_order": "none"}, "notes_on_the_results": {"notes": ["Part of Zr 4d lies far down, among the s bands, which pull its lower mark down to −8.9 eV, and can pull its centre too, which comes out at −3.30 eV, so neither is given as a value.", "Within 1.5 eV of the Fermi level the density of states, per eV and atom and averaged over about 0.1 eV, is highest (0.58) at +1.35 eV. Within 1.5 eV of the Fermi level it is lowest (0.15) at +0.65 eV."]}, "run_times": {"this_property": ["Our DFT code, r²SCAN single point with density of states (12 atoms, 432 k-points, 1,936-point k-mesh for the density of states): 11 s on 16 vCPUs (AMD EPYC)."]}}